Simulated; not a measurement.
{"material": "amorphous Hf₂Y₂O₇ on Ga₂AsSb", "family": "amorphous insulators on silicon, germanium and other cubic channels", "design": {"channel": "Ga2AsSb", "host": "Y", "guest": "Hf", "share": 0.5, "nitrogen": 0}, "what": "one cell of amorphous Hf₂Y₂O₇", "formula": "Hf18Y18O63", "method": "Quenched from the melt with the learned potential PET-MAD, which also gave the vibrations, and relaxed with its cell in r²SCAN (our DFT code). The gap with vibrations is from one snapshot, so its difference from the gap at rest is noisy. A gap is at Γ. It passes over one filled level for every 20 anions, and up to as many empty ones that are spread over fewer than ten atoms. The optical permittivity is from r²SCAN in VASP.", "check_against_measurements": {"summary": "This method failed its check, against internal photoemission from one group on 12 channels and photoemission from seven groups on silicon. Between channels, a change in the insulator's conduction edge over the channel's valence edge was 0.68 eV off (root mean square), where 0.5 was allowed and predicting no change gives 0.70. A change of insulator was 0.69 eV off for electrons, against 0.64, and 0.87 for holes, against 0.92. Without silica, both were about twice as far off as predicting no change. Against internal photoemission, the conduction edges of insulators other than silica lay 0.5 eV too low on silicon, on average, and 0.5 eV too high on germanium. Barriers for holes were 0.7 eV too high on average, and Al₂O₃'s and HfO₂'s on silicon 0.9 to 2.3 eV too high. Nine of the alloy channels weren't compared, SiGe among them. The channel's gap, which the barrier for electrons subtracts, is unchecked, as are the density, the permittivity and the bonds.", "properties": {}}, "caveats": ["By our own rule, a cell is partly crystallised if its cations' strongest Bragg peak is over half a perfect crystal's. Glassy ones have 0.15 to 0.4 of it, and some lie between.", "The hybrid's gaps of these glasses can miss those of real films by about 2 eV either way. Silica's is 9.9 eV against a measured 8.9 (Afanas'ev and Stesmans, 2000)."], "quench_ps": 14.1, "partly_crystallised": false, "density_g_cm3": 7.149, "optical_permittivity_zz": 4.01, "gap_ev": {"r2scan": 4.376, "hse06": 5.448, "dielectric_dependent_pbe0": 6.207, "dielectric_dependent_pbe0_with_vibrations": 6.054}, "cations": {"Hf": {"anions_around": 6.056, "median_bond_angstrom": 2.091}, "Y": {"anions_around": 6.5, "median_bond_angstrom": 2.288}}, "largest_force_left_ev_angstrom": 0.044, "structure_from_learned_potential": {"lattice_angstrom": [[11.054, 0.0, 0.0], [0.0, 11.054, 0.0], [0.0, 0.0, 11.054]], "sites_fractional": [["O", 0.3579, 0.275, 0.5657], ["Hf", 0.255, 0.1934, 0.1694], ["Hf", 0.2832, 0.1578, 0.8865], ["O", 0.04, 0.0342, 0.5295], ["O", 0.845, 0.1757, 0.0069], ["O", 0.9266, 0.078, 0.8057], ["O", 0.2477, 0.0368, 0.2741], ["Hf", 0.7787, 0.4613, 0.7414], ["O", 0.6182, 0.0197, 0.0481], ["O", 0.9376, 0.6786, 0.0822], ["Y", 0.9076, 0.6684, 0.5251], ["O", 0.8186, 0.2066, 0.2508], ["O", 0.9689, 0.0186, 0.2915], ["O", 0.7173, 0.9914, 0.3464], ["O", 0.3955, 0.5568, 0.1215], ["Hf", 0.9618, 0.144, 0.1559], ["O", 0.6744, 0.0471, 0.801], ["O", 0.1797, 0.2903, 0.761], ["Y", 0.6295, 0.1335, 0.2154], ["O", 0.942, 0.961, 0.0767], ["O", 0.6038, 0.327, 0.3564], ["Hf", 0.3913, 0.9613, 0.3791], ["O", 0.7061, 0.7391, 0.5275], ["O", 0.3218, 0.3219, 0.2727], ["Y", 0.4499, 0.8964, 0.0323], ["O", 0.945, 0.8005, 0.3797], ["O", 0.1093, 0.8277, 0.1925], ["O", 0.9239, 0.333, 0.7404], ["Y", 0.1183, 0.9195, 0.3845], ["Y", 0.8004, 0.3724, 0.3708], ["Hf", 0.2711, 0.6584, 0.5371], ["Y", 0.7203, 0.6622, 0.0313], ["O", 0.8057, 0.5125, 0.9153], ["O", 0.2333, 0.793, 0.6559], ["O", 0.2164, 0.2979, 0.0099], ["O", 0.5502, 0.4011, 0.6059], ["O", 0.1484, 0.5349, 0.1633], ["Hf", 0.6075, 0.5821, 0.539], ["O", 0.6999, 0.313, 0.8334], ["O", 0.6493, 0.5968, 0.737], ["O", 0.6165, 0.128, 0.5829], ["Y", 0.7878, 0.1742, 0.6931], ["Hf", 0.0842, 0.4532, 0.6774], ["O", 0.0969, 0.5912, 0.5231], ["Y", 0.9667, 0.686, 0.8503], ["Y", 0.1551, 0.4244, 0.3588], ["Hf", 0.006, 0.9552, 0.7], ["O", 0.2729, 0.7958, 0.3992], ["Y", 0.6306, 0.802, 0.3415], ["Y", 0.2764, 0.6944, 0.2161], ["O", 0.9553, 0.7885, 0.6704], ["Hf", 0.5003, 0.6774, 0.7975], ["O", 0.1248, 0.0978, 0.027], ["O", 0.771, 0.4899, 0.5404], ["Y", 0.4656, 0.4613, 0.2677], ["Y", 0.7907, 0.9759, 0.9426], ["O", 0.3124, 0.5539, 0.3779], ["O", 0.2594, 0.4993, 0.6439], ["O", 0.4129, 0.0977, 0.7712], ["O", 0.8354, 0.2238, 0.4983], ["Y", 0.5576, 0.1734, 0.9078], ["Hf", 0.9695, 0.5118, 0.1451], ["O", 0.579, 0.6011, 0.3628], ["Y", 0.1844, 0.1786, 0.5837], ["O", 0.3, 0.0128, 0.5355], ["Hf", 0.1444, 0.9075, 0.0163], ["O", 0.2913, 0.9611, 0.9071], ["Y", 0.2658, 0.4867, 0.9828], ["Hf", 0.3944, 0.3985, 0.7062], ["O", 0.2805, 0.7843, 0.0424], ["Hf", 0.9221, 0.8282, 0.2009], ["Hf", 0.5178, 0.2364, 0.4908], ["Hf", 0.3211, 0.9409, 0.7119], ["O", 0.4076, 0.3058, 0.8606], ["O", 0.9588, 0.4863, 0.3221], ["O", 0.1672, 0.0546, 0.743], ["O", 0.4599, 0.8601, 0.2341], ["Hf", 0.7691, 0.3494, 0.0167], ["O", 0.0579, 0.8608, 0.8705], ["O", 0.4797, 0.1185, 0.3514], ["Y", 0.0235, 0.2496, 0.892], ["O", 0.3952, 0.5416, 0.8361], ["O", 0.0895, 0.2454, 0.2392], ["O", 0.7731, 0.4782, 0.1524], ["O", 0.0905, 0.3408, 0.5266], ["Hf", 0.8575, 0.06, 0.4342], ["O", 0.5169, 0.8897, 0.4822], ["O", 0.9604, 0.3574, 0.0501], ["O", 0.798, 0.7839, 0.9014], ["O", 0.9276, 0.5593, 0.6988], ["O", 0.5459, 0.7325, 0.9638], ["O", 0.1048, 0.5242, 0.8582], ["O", 0.7454, 0.7853, 0.1825], ["Y", 0.6353, 0.9286, 0.6331], ["O", 0.4806, 0.8529, 0.7493], ["O", 0.3863, 0.1258, 0.0447], ["O", 0.8274, 0.9894, 0.6018], ["O", 0.6144, 0.282, 0.0774], ["O", 0.4477, 0.641, 0.6086]]}, "structure_after_r2scan": {"lattice_angstrom": [[11.382, 0.06, -0.011], [0.06, 11.003, -0.03], [-0.011, -0.03, 10.797]], "sites_fractional": [["O", 0.3599, 0.2773, 0.5722], ["Hf", 0.2524, 0.1926, 0.1723], ["Hf", 0.2836, 0.1636, 0.8838], ["O", 0.0395, 0.038, 0.5304], ["O", 0.8408, 0.1743, 0.0056], ["O", 0.9241, 0.0744, 0.8073], ["O", 0.2486, 0.0298, 0.269], ["Hf", 0.7838, 0.4636, 0.7394], ["O", 0.613, 0.0231, 0.0496], ["O", 0.9377, 0.6759, 0.0799], ["Y", 0.9107, 0.6651, 0.5182], ["O", 0.8211, 0.2027, 0.2553], ["O", 0.9718, 0.0182, 0.2915], ["O", 0.7181, 0.9932, 0.3505], ["O", 0.3865, 0.5498, 0.1224], ["Hf", 0.9625, 0.1462, 0.1559], ["O", 0.6724, 0.0496, 0.8027], ["O", 0.1669, 0.2876, 0.7641], ["Y", 0.6294, 0.137, 0.2209], ["O", 0.9394, 0.9643, 0.0738], ["O", 0.6024, 0.318, 0.3484], ["Hf", 0.39, 0.9565, 0.378], ["O", 0.7065, 0.7418, 0.5256], ["O", 0.3185, 0.3183, 0.2813], ["Y", 0.4498, 0.9009, 0.0326], ["O", 0.9543, 0.7993, 0.3781], ["O", 0.1094, 0.8259, 0.1869], ["O", 0.9196, 0.3317, 0.7444], ["Y", 0.1204, 0.9199, 0.3854], ["Y", 0.7936, 0.3759, 0.3666], ["Hf", 0.2698, 0.6547, 0.54], ["Y", 0.7266, 0.6633, 0.0306], ["O", 0.8132, 0.5131, 0.9162], ["O", 0.2395, 0.7901, 0.6616], ["O", 0.2179, 0.2974, 0.0127], ["O", 0.5512, 0.403, 0.5901], ["O", 0.1435, 0.5333, 0.1649], ["Hf", 0.6091, 0.5863, 0.538], ["O", 0.6974, 0.3182, 0.8295], ["O", 0.6475, 0.5948, 0.7415], ["O", 0.6157, 0.1307, 0.5827], ["Y", 0.7857, 0.1747, 0.695], ["Hf", 0.084, 0.4511, 0.6808], ["O", 0.1007, 0.5913, 0.5211], ["Y", 0.9681, 0.6873, 0.8501], ["Y", 0.1524, 0.4264, 0.3597], ["Hf", 0.0083, 0.9558, 0.7005], ["O", 0.2724, 0.7934, 0.399], ["Y", 0.6309, 0.8053, 0.3372], ["Y", 0.2717, 0.6905, 0.2139], ["O", 0.9624, 0.7883, 0.6641], ["Hf", 0.5037, 0.6796, 0.8043], ["O", 0.123, 0.0977, 0.03], ["O", 0.7682, 0.4942, 0.5388], ["Y", 0.4581, 0.4587, 0.2724], ["Y", 0.7832, 0.9765, 0.9484], ["O", 0.3113, 0.5514, 0.3796], ["O", 0.2552, 0.4969, 0.6498], ["O", 0.4117, 0.0986, 0.7699], ["O", 0.8314, 0.2285, 0.5011], ["Y", 0.5526, 0.1787, 0.9058], ["Hf", 0.9699, 0.508, 0.144], ["O", 0.5788, 0.6006, 0.3585], ["Y", 0.188, 0.1797, 0.5829], ["O", 0.2951, 0.0097, 0.5341], ["Hf", 0.1502, 0.909, 0.0158], ["O", 0.2916, 0.9641, 0.9069], ["Y", 0.2648, 0.4836, 0.978], ["Hf", 0.4033, 0.4158, 0.6983], ["O", 0.2862, 0.7868, 0.0419], ["Hf", 0.927, 0.8292, 0.1976], ["Hf", 0.5148, 0.2357, 0.4907], ["Hf", 0.3228, 0.9403, 0.7135], ["O", 0.4014, 0.3133, 0.8518], ["O", 0.9561, 0.4869, 0.3251], ["O", 0.1667, 0.0542, 0.744], ["O", 0.4631, 0.8585, 0.2332], ["Hf", 0.7699, 0.3473, 0.0147], ["O", 0.0626, 0.8587, 0.8709], ["O", 0.476, 0.1139, 0.3506], ["Y", 0.0201, 0.2376, 0.8891], ["O", 0.3969, 0.5496, 0.8421], ["O", 0.091, 0.243, 0.2442], ["O", 0.7783, 0.476, 0.1551], ["O", 0.0912, 0.339, 0.5276], ["Hf", 0.8586, 0.0646, 0.432], ["O", 0.5149, 0.8883, 0.484], ["O", 0.9601, 0.3474, 0.0542], ["O", 0.8, 0.7854, 0.897], ["O", 0.9296, 0.5578, 0.695], ["O", 0.5526, 0.7339, 0.9725], ["O", 0.1025, 0.5274, 0.8612], ["O", 0.7535, 0.7896, 0.1822], ["Y", 0.6383, 0.9312, 0.6315], ["O", 0.481, 0.8529, 0.7507], ["O", 0.3851, 0.1298, 0.044], ["O", 0.8273, 0.9907, 0.6003], ["O", 0.6183, 0.2847, 0.0746], ["O", 0.4456, 0.6251, 0.6117]]}, "run_times": ["r²SCAN and HSE06 on the channel's crystal in our DFT code (8 atoms): 91 s on 16 vCPUs (AMD EPYC).", "melt, quench and vibrations of the glass with PET-MAD, 6 runs (99 atoms): 831 to 927 s each on 4 vCPUs (Intel Xeon).", "r²SCAN relaxation of the glass in our DFT code, 6 runs (99 atoms): 112 to 301 s each on 16 vCPUs (AMD EPYC, Intel Xeon).", "levels of the glass in our DFT code, once with HSE06 and twice with dielectric-dependent PBE0, 6 runs (99 atoms): 342 to 863 s each on 16 vCPUs (AMD EPYC, Intel Xeon).", "melt and quench of the insulator on the channel with PET-MAD, 10 runs (232 atoms): 831 to 1,155 s each on 16 vCPUs (Intel Xeon).", "r²SCAN relaxation of the stack in our DFT code, 10 runs (232 atoms): 315 to 903 s each on 16 vCPUs (AMD EPYC, Intel Xeon)."]}